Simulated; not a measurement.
{"molecule": "PdOBr", "what": "How bromooxopalladium ionises, takes up an electron and breaks into ions, in the gas", "formula": "BrOPd", "about": "Each species is calculated as one molecule in vacuum, in its lowest form found. Molecules are chosen to fill series, and some have never been made.", "series": ["The ions of MOBr, in the gas", "The ions of Pd(O)X, in the gas", "Ions by the loss of O from MOBr, in the gas", "Ions by the loss of O from Pd(O)X, in the gas", "Ions by the loss of Br from MOBr, in the gas", "Ions by the loss of X from Pd(O)X, in the gas"], "method": {"program": "PySCF 2.15.1, with density fitting. Our own code converges most of its orbitals, by direct minimisation, moves the atoms, and does some of its sums in a faster order.", "structures": "Relaxed in ωB97X-D3(BJ) and def2-TZVP (def2-SVP on C and H past 12 atoms), with core potentials beyond Kr, and with diffuse s and p functions for an anion. Differences of its forces gave the harmonic vibrations. Hirshfeld's charges and spins rest on spherical, spin-restricted Hartree–Fock atoms in their ground configurations, with fractional fillings.", "search": "A neutral's shapes, conformers and spins were searched with the learned potential OrbMol-v2, and then with DFT. Each ion was relaxed in its likely spins, first in def2-SVP, from the neutral's structure, from forms that the potential proposed and, with up to 8 atoms, from stretched and bent ones. It's the lowest form that any start reached, even if its bonds changed. Other isomers weren't searched for, and may lie lower.", "energies": "Differences of single points on those structures, with all electrons and scalar relativity (X2C), in x2c-TZVPPall with diffuse s, p and d functions (on H, x2c-TZVPall with a diffuse s). Each electronic state is the lowest found in ωB97X-D3(BJ), and the other methods start from it. Open shells are unrestricted, and so is a singlet where that was found to lower it. The main method is ωB97M-V, whose VV10 term is added after convergence, and B2GP-PLYP is a double hybrid. Each species has the spin that is lowest in ωB97M-V, unless all three other functionals put another lower. PBE0, and r²SCAN more so, tend to spread a hole or an extra electron too widely, which makes such ions too stable. An anion counts only if it holds its electron, in ωB97M-V and at its own structure, since the energy of one that doesn't depends on the basis.", "CCSD(T)": "On BHandHLYP's determinant of the same state, in x2c-QZVPPall with diffuse s to f functions (on H, x2c-TZVPPall with diffuse s and p). The empty orbitals are cut to the natural ones with fillings over about 10⁻⁴, and MP2 adds the rest. The valence is correlated, with the outer core of groups 1 to 12 and the filled d shell of groups 13 and 14. It isn't extrapolated to a complete basis.", "shared_terms": "Every method's value includes the same spin–orbit shift, from two-component X2C with Boettger's screening, in a split-valence basis, with 30% exact and 70% non-collinear Slater exchange, whose spin part is scaled where a transition metal's spin would otherwise change. In tests that scaling itself lowered a state by up to 0.14 eV (2% of an ionisation energy), and which states had it isn't recorded. The shift can also miss much of a degenerate level's lowering, which matters most in small radicals of heavy metals. Adiabatic values and thresholds are for 0 K, with the same unscaled zero-point energies. Vertical ones have none. An affinity is positive where the anion lies below the neutral.", "neutrals_whose_search_was_refined_in_PBE0-D3(BJ)_in_dft": ["PdBr"]}, "checks_against_measurements": ["On 24 measured vertical ionisation energies of transition metals' compounds (d⁰ and d¹⁰ halides and oxides, metallocenes and two carbonyls), ωB97M-V is off by a mean of 0.22 eV (2.3%), which passes the limit of 5% that was set beforehand, as do its trends. It had no case like this one, so this counts as unchecked.", "On 23 measured adiabatic ionisation energies of transition metals' compounds (small oxides, carbonyls, Cp compounds and three monofluorides), ωB97M-V is off by a mean of 0.22 eV (2.9%), which passes the limit of 5% that was set beforehand, as do its trends. It had no case like this one, so this counts as unchecked.", "On 36 measured adiabatic electron affinities of transition metals' compounds (mostly oxides and carbonyls, with only two halides), ωB97M-V is off by a mean of 0.20 eV (9.8%), which passes the limit of 12% that was set beforehand, as do its trends. It had no case like this one, so this counts as unchecked.", "On 14 measured vertical detachment energies (two thirds of them of metal halides' closed-shell anions), ωB97M-V is off by a mean of 0.13 eV (2.7%), but that is too few to judge. It gave no value for 1 more. Its mean signed error is -2.0%, and its largest is 0.22 eV. Its differences between related molecules are 17% off, and 5 of the 5 that are clearly not zero have the right sign. The other methods' mean errors are PBE0-D3(BJ) 11.1% on 14, r²SCAN-D4 15.0% on 14, B2GP-PLYP-D3(BJ) 5.4% on 14, CCSD(T) 1.2% on 14.", "On 16 measured thresholds of dissociative ionisation (of halomethanes, three hydrides and three carbonyls), ωB97M-V is off by a mean of 0.25 eV (2.1%), which passes the limit of 3% that was set beforehand, as do its trends. It had no case like this one, so this counts as unchecked.", "Vertical affinities and the other thresholds have no check of their own."], "check_of_the_search": "120 of these molecules, of up to 25 atoms, were drawn at random and calculated again from other starts, with twice the search. Of 63 main-group ones, 59 kept their ionisation energies and adiabatic affinity within 0.05 eV (about 0.5% of an ionisation energy), and in 1 a value changed by over 0.2 eV or only one search found the ion. Of 57 with a transition metal, 54 kept their ionisation energies and adiabatic affinity within 0.05 eV (about 0.5% of an ionisation energy), and in none a value changed by over 0.2 eV or only one search found the ion.", "check_in_a_second_code": "Psi4 1.11 repeated ωB97M-V's single points for 56 small molecules drawn at random, from its own first guess and with no search for the electronic state. Of 99 adiabatic ionisation energies and affinities, 88 agree within 0.02 eV (about 0.2% of an ionisation energy, or 1% of an affinity), and 9 differ by over 0.1 eV. In 8 of those Psi4's total energies are the higher, as they would be if it stopped in a higher state. The median difference is 0.3 meV. ", "doubts": ["Some of these results are doubtful; see the notes after them."], "ionisation": {"vertical_ionisation_energy": {"eV": {"ωB97M-V": 9.95, "PBE0-D3(BJ)": 10.05, "r²SCAN-D4": 10.1, "B2GP-PLYP-D3(BJ)": 10.18, "CCSD(T)": 10.11}, "agreement": "They agree on its sign, and span 0.23 eV (2% of ωB97M-V's).", "of_which_eV": {"spin–orbit": -0.16}}, "adiabatic_ionisation_energy": {"eV": {"ωB97M-V": 9.87, "PBE0-D3(BJ)": 10.03, "r²SCAN-D4": 10.13, "B2GP-PLYP-D3(BJ)": 10.13, "CCSD(T)": 10.05}, "agreement": "They agree on its sign, and span 0.26 eV (3% of ωB97M-V's).", "of_which_eV": {"zero-point": -0.01, "spin–orbit": -0.16}}, "the_ion's_relaxation_from_the_neutral's_structure_in_ωB97M-V_eV": -0.06, "the_orbital_that_is_emptied_in_ωB97M-V": {"percent_on": {"Br 4p": 92, "Pd 4d": 6}, "rms_radius_Å": 1.4, "without_that_electron_it_is_a": "triplet"}}, "attachment": {"vertical_electron_affinity": {"eV": {"ωB97M-V": 3.29, "PBE0-D3(BJ)": 3.15, "r²SCAN-D4": 3.11, "B2GP-PLYP-D3(BJ)": 3.63, "CCSD(T)": 3.39}, "agreement": "They agree on its sign, and span 0.52 eV (16% of ωB97M-V's).", "of_which_eV": {"spin–orbit": 0.0}}, "adiabatic_electron_affinity": {"eV": {"ωB97M-V": 3.36, "PBE0-D3(BJ)": 3.21, "r²SCAN-D4": 3.18, "B2GP-PLYP-D3(BJ)": 3.7, "CCSD(T)": 3.46}, "agreement": "They agree on its sign, and span 0.52 eV (15% of ωB97M-V's).", "of_which_eV": {"zero-point": 0.0, "spin–orbit": 0.0}}, "anion's_vertical_detachment_energy": {"eV": {"ωB97M-V": 3.42, "PBE0-D3(BJ)": 3.28, "r²SCAN-D4": 3.23, "B2GP-PLYP-D3(BJ)": 3.83, "CCSD(T)": 3.53}, "agreement": "They agree on its sign, and span 0.60 eV (18% of ωB97M-V's).", "of_which_eV": {"spin–orbit": 0.0}}, "the_ion's_relaxation_from_the_neutral's_structure_in_ωB97M-V_eV": -0.07, "the_extra_electron's_orbital_in_the_relaxed_anion_in_ωB97M-V": {"percent_on": {"Pd 4d": 51, "O 2p": 21, "Pd 5s": 12, "beyond the free atoms' filled and partly filled shells": 12}, "rms_radius_Å": 1.5, "without_that_electron_it_is_a": "quartet"}}, "breaking": {"a_threshold_is": "The least energy that an electron has to bring, for two parts at rest in their lowest forms. An ion can appear later than that, since no barrier or rate of breaking is calculated, and attachment happens only at the molecule's resonances, which aren't calculated either. A negative threshold means that the step gives out energy. To break a bond into neutrals or an ion pair, an electron usually has to excite the molecule first, which can take several eV more than the energy given. Only the breaks that are listed were calculated, and another, such as one within a ligand or the loss of H2 or HX, may need less.", "breaks": [{"parts": [{"species": "PdBr", "name": "palladium monobromide", "spins": {"PdBr": "doublet", "PdBr⁺": "triplet", "PdBr⁻": "singlet"}, "in_ωB97M-V_eV": {"adiabatic ionisation energy": 9.26, "adiabatic electron affinity": 2.07}}, {"species": "O", "name": "oxygen atom", "spins": {"O": "triplet", "O⁺": "quartet", "O⁻": "doublet"}, "in_ωB97M-V_eV": {"adiabatic ionisation energy": 13.79, "adiabatic electron affinity": 1.47}}], "thresholds": [{"bond dissociation energy at 0 K": "PdOBr → PdBr + O", "eV": {"ωB97M-V": 2.14, "PBE0-D3(BJ)": 2.5, "r²SCAN-D4": 3.21, "B2GP-PLYP-D3(BJ)": 2.3, "CCSD(T)": 2.52}, "agreement": "They agree on its sign, and span 1.07 eV (50% of ωB97M-V's).", "of_which_eV": {"zero-point": -0.06, "spin–orbit": -0.02}}, {"dissociative ionisation": "e⁻ + PdOBr → PdBr⁺ + O + 2 e⁻", "eV": {"ωB97M-V": 11.41, "PBE0-D3(BJ)": 11.71, "r²SCAN-D4": 12.34, "B2GP-PLYP-D3(BJ)": 11.62, "CCSD(T)": 11.81}, "agreement": "They agree on its sign, and span 0.93 eV (8% of ωB97M-V's).", "of_which_eV": {"zero-point": -0.06, "spin–orbit": -0.15}, "dissociation_energy_of_PdOBr⁺_into_these_in_ωB97M-V_eV": 1.53}, {"dissociative ionisation": "e⁻ + PdOBr → PdBr + O⁺ + 2 e⁻", "eV": {"ωB97M-V": 15.93, "PBE0-D3(BJ)": 16.32, "r²SCAN-D4": 16.89, "B2GP-PLYP-D3(BJ)": 15.95, "CCSD(T)": 16.02}, "agreement": "They agree on its sign, and span 0.96 eV (6% of ωB97M-V's).", "of_which_eV": {"zero-point": -0.06, "spin–orbit": -0.02}, "dissociation_energy_of_PdOBr⁺_into_these_in_ωB97M-V_eV": 6.06}, {"dissociative attachment": "e⁻ + PdOBr → PdBr⁻ + O", "eV": {"ωB97M-V": 0.08, "PBE0-D3(BJ)": 0.47, "r²SCAN-D4": 1.1, "B2GP-PLYP-D3(BJ)": 0.04, "CCSD(T)": 0.31}, "agreement": "They leave its sign open, as one is within 0.05 eV of zero, and span 1.06 eV (1325% of ωB97M-V's).", "of_which_eV": {"zero-point": -0.06, "spin–orbit": 0.03}, "dissociation_energy_of_PdOBr⁻_into_these_in_ωB97M-V_eV": 3.44}, {"dissociative attachment": "e⁻ + PdOBr → PdBr + O⁻", "eV": {"ωB97M-V": 0.67, "PBE0-D3(BJ)": 1.13, "r²SCAN-D4": 1.72, "B2GP-PLYP-D3(BJ)": 0.92, "CCSD(T)": 1.13}, "agreement": "They agree on its sign, and span 1.05 eV (157% of ωB97M-V's).", "of_which_eV": {"zero-point": -0.06, "spin–orbit": -0.02}, "dissociation_energy_of_PdOBr⁻_into_these_in_ωB97M-V_eV": 4.04}, {"ion pair": "e⁻ + PdOBr → PdBr⁺ + O⁻ + e⁻", "eV": {"ωB97M-V": 9.94, "PBE0-D3(BJ)": 10.35, "r²SCAN-D4": 10.85, "B2GP-PLYP-D3(BJ)": 10.24, "CCSD(T)": 10.42}, "agreement": "They agree on its sign, and span 0.91 eV (9% of ωB97M-V's).", "of_which_eV": {"zero-point": -0.06, "spin–orbit": -0.15}}]}, {"parts": [{"species": "PdO", "name": "palladium monoxide", "spins": {"PdO": "triplet", "PdO⁺": "quartet", "PdO⁻": "doublet"}, "in_ωB97M-V_eV": {"adiabatic ionisation energy": 8.9, "adiabatic electron affinity": 1.4}}, {"species": "Br", "name": "bromine atom", "spins": {"Br": "doublet", "Br⁺": "triplet", "Br⁻": "singlet"}, "in_ωB97M-V_eV": {"adiabatic ionisation energy": 11.71, "adiabatic electron affinity": 3.23}}], "thresholds": [{"bond dissociation energy at 0 K": "PdOBr → PdO + Br", "eV": {"ωB97M-V": 2.26, "PBE0-D3(BJ)": 2.64, "r²SCAN-D4": 3.04, "B2GP-PLYP-D3(BJ)": 2.58, "CCSD(T)": 2.62}, "agreement": "They agree on its sign, and span 0.78 eV (35% of ωB97M-V's).", "of_which_eV": {"zero-point": -0.04, "spin–orbit": -0.15}}, {"dissociative ionisation": "e⁻ + PdOBr → PdO⁺ + Br + 2 e⁻", "eV": {"ωB97M-V": 11.16, "PBE0-D3(BJ)": 11.49, "r²SCAN-D4": 11.8, "B2GP-PLYP-D3(BJ)": 11.58, "CCSD(T)": 11.42}, "agreement": "They agree on its sign, and span 0.64 eV (6% of ωB97M-V's).", "of_which_eV": {"zero-point": -0.03, "spin–orbit": -0.14}, "dissociation_energy_of_PdOBr⁺_into_these_in_ωB97M-V_eV": 1.29}, {"dissociative ionisation": "e⁻ + PdOBr → PdO + Br⁺ + 2 e⁻", "eV": {"ωB97M-V": 13.97, "PBE0-D3(BJ)": 14.39, "r²SCAN-D4": 14.86, "B2GP-PLYP-D3(BJ)": 14.25, "CCSD(T)": 14.3}, "agreement": "They agree on its sign, and span 0.89 eV (6% of ωB97M-V's).", "of_which_eV": {"zero-point": -0.04, "spin–orbit": -0.2}, "dissociation_energy_of_PdOBr⁺_into_these_in_ωB97M-V_eV": 4.1}, {"dissociative attachment": "e⁻ + PdOBr → PdO⁻ + Br", "eV": {"ωB97M-V": 0.86, "PBE0-D3(BJ)": 1.09, "r²SCAN-D4": 1.23, "B2GP-PLYP-D3(BJ)": 1.25, "CCSD(T)": 0.79}, "agreement": "They agree on its sign, and span 0.46 eV (53% of ωB97M-V's).", "of_which_eV": {"zero-point": -0.04, "spin–orbit": -0.17}, "dissociation_energy_of_PdOBr⁻_into_these_in_ωB97M-V_eV": 4.22}, {"dissociative attachment": "e⁻ + PdOBr → PdO + Br⁻", "eV": {"ωB97M-V": -0.97, "PBE0-D3(BJ)": -0.62, "r²SCAN-D4": -0.28, "B2GP-PLYP-D3(BJ)": -0.65, "CCSD(T)": -0.64}, "agreement": "They agree on its sign, and span 0.69 eV (71% of ωB97M-V's).", "of_which_eV": {"zero-point": -0.04, "spin–orbit": 0.0}, "dissociation_energy_of_PdOBr⁻_into_these_in_ωB97M-V_eV": 2.39}, {"ion pair": "e⁻ + PdOBr → PdO⁺ + Br⁻ + e⁻", "eV": {"ωB97M-V": 7.93, "PBE0-D3(BJ)": 8.23, "r²SCAN-D4": 8.47, "B2GP-PLYP-D3(BJ)": 8.35, "CCSD(T)": 8.16}, "agreement": "They agree on its sign, and span 0.54 eV (7% of ωB97M-V's).", "of_which_eV": {"zero-point": -0.03, "spin–orbit": 0.02}}]}], "notes": ["In ωB97M-V the lowest dissociative ionisation here is e⁻ + PdOBr → PdO⁺ + Br + 2 e⁻, at 11.16 eV. It's the lowest in the other methods too.", "In ωB97M-V the lowest dissociative attachment here is e⁻ + PdOBr → PdO + Br⁻, at -0.97 eV. It's the lowest in the other methods too."]}, "structures": [{"species": "PdOBr", "spin": "quartet", "⟨S²⟩_in_ωB97M-V": 3.77, "spins_relaxed": ["doublet", "quartet"], "electronic_energies_of_other_low_spins_over_this_one_eV": {"doublet": {"ωB97M-V": 0.35, "PBE0-D3(BJ)": 0.27, "r²SCAN-D4": 0.23, "B2GP-PLYP-D3(BJ)": 0.37, "note": "This is a mixture of spins (⟨S²⟩ is 1.77 in ωB97M-V), so the pure doublet's gap may differ much."}}, "starts_relaxed": {"by the learned potential": 18, "by DFT": 11}, "in_ωB97X-D3(BJ)": {"parts": [{"part": "Pd", "count": 1, "Hirshfeld_charge_e": 0.68, "Hirshfeld_spin": 1.5}, {"part": "O", "count": 1, "distances_Å": {"Pd–O": 1.756}, "Hirshfeld_charge_e": -0.25, "Hirshfeld_spin": 1.32}, {"part": "Br", "count": 1, "distances_Å": {"Pd–Br": 2.367}, "Hirshfeld_charge_e": -0.43, "Hirshfeld_spin": 0.17}], "angles_degrees": {"Br–Pd–O": [180]}, "zero_point_energy_eV": 0.075, "harmonic_wavenumbers_cm⁻¹": "97 97 276 737", "atoms_Å": "Pd 0.000 0.000 0.000; O 1.643 -0.150 0.603; Br -2.214 0.202 -0.814"}}, {"species": "PdOBr⁺", "spin": "triplet", "⟨S²⟩_in_ωB97M-V": 2.96, "spins_relaxed": ["singlet", "triplet", "quintet", "septet"], "electronic_energies_of_other_low_spins_over_this_one_eV": {"quintet": {"ωB97M-V": 0.1, "PBE0-D3(BJ)": 0.14, "r²SCAN-D4": 0.24, "B2GP-PLYP-D3(BJ)": 0.1}, "singlet": {"ωB97M-V": 0.33, "PBE0-D3(BJ)": 0.27, "r²SCAN-D4": 0.27, "B2GP-PLYP-D3(BJ)": 0.33, "note": "This is a mixture of spins (⟨S²⟩ is 1.95 in ωB97M-V), so the pure singlet's gap may differ much."}}, "starts_relaxed": {"by the learned potential": 58, "by DFT": 22}, "in_ωB97X-D3(BJ)": {"parts": [{"part": "Pd", "count": 1, "Hirshfeld_charge_e": 0.78, "Hirshfeld_spin": 1.31}, {"part": "O", "count": 1, "distances_Å": {"Pd–O": 1.775}, "Hirshfeld_charge_e": -0.02, "Hirshfeld_spin": 1.58}, {"part": "Br", "count": 1, "distances_Å": {"Pd–Br": 2.487}, "Hirshfeld_charge_e": 0.24, "Hirshfeld_spin": -0.89}], "angles_degrees": {"Br–Pd–O": [180]}, "zero_point_energy_eV": 0.061, "harmonic_wavenumbers_cm⁻¹": "77 90 179 634", "atoms_Å": "Pd 0.000 0.000 0.000; O 1.679 0.061 0.575; Br -2.350 -0.082 -0.810"}}, {"species": "PdOBr⁻", "spin": "triplet", "⟨S²⟩_in_ωB97M-V": 2.03, "spins_relaxed": ["singlet", "triplet"], "electronic_energies_of_other_low_spins_over_this_one_eV": {"singlet": {"ωB97M-V": 0.29, "PBE0-D3(BJ)": 0.41, "r²SCAN-D4": 0.61, "B2GP-PLYP-D3(BJ)": 0.85, "note": "This is a mixture of spins (⟨S²⟩ is 1.01 in ωB97M-V), so the pure singlet's gap may differ much. It's probably about twice as large."}}, "starts_relaxed": {"by the learned potential": 40, "by DFT": 14}, "in_ωB97X-D3(BJ)": {"parts": [{"part": "Pd", "count": 1, "Hirshfeld_charge_e": 0.2, "Hirshfeld_spin": 0.91}, {"part": "O", "count": 1, "distances_Å": {"Pd–O": 1.806}, "Hirshfeld_charge_e": -0.53, "Hirshfeld_spin": 1.01}, {"part": "Br", "count": 1, "distances_Å": {"Pd–Br": 2.438}, "Hirshfeld_charge_e": -0.66, "Hirshfeld_spin": 0.08}], "angles_degrees": {"Br–Pd–O": [180]}, "zero_point_energy_eV": 0.071, "harmonic_wavenumbers_cm⁻¹": "90 92 218 742", "atoms_Å": "Pd 0.000 0.000 0.000; O 1.708 0.051 0.584; Br -2.307 -0.066 -0.786"}}], "notes_on_the_results": {"doubts": ["ωB97M-V is 0.48 eV from CCSD(T) for e⁻ + PdOBr → PdBr⁺ + O⁻ + e⁻ (and over 0.35 eV for 4 more thresholds), so the main value is unsure.", "The quintet of PdOBr⁺ lies too close to its triplet to be sure of its spin.", "In ωB97M-V, PdOBr⁺ is a mixture of spins (⟨S²⟩ is 2.96, against 2.00 for a pure triplet), and no energy is corrected for that.", "In the reference determinant of B2GP-PLYP-D3(BJ), PdO⁻ is a mixture of spins (⟨S²⟩ is 1.48, against 0.75 for a pure doublet), which makes B2GP-PLYP-D3(BJ) less sure.", "In ωB97M-V, PdOBr⁺ at the neutral's structure is a mixture of spins (⟨S²⟩ is 2.92, against 2.00 for a pure triplet), and no energy is corrected for that."]}, "run_times": ["search over shapes, conformers and spins, with the learned potential OrbMol-v2, 2 runs (2 to 3 atoms): 16 to 18 s each on 4 vCPUs (AMD EPYC).", "ωB97X-D3(BJ) relaxations of a neutral species, with its vibrations, and its single points in four functionals and with spin–orbit coupling, and its ions at that structure, its Hartree–Fock orbitals and its dipole in small fields, in PySCF, 5 runs (1 to 3 atoms): 18 to 786 s each on 4 vCPUs (AMD EPYC).", "CCSD(T) in a quadruple-zeta basis, in PySCF, 12 runs (2 to 3 atoms): 53 to 523 s each on 8 vCPUs (AMD EPYC).", "search over the ions' shapes, conformers and spins, with the learned potential OrbMol-v2 (3 atoms): 32 s on 4 vCPUs (AMD EPYC).", "ωB97X-D3(BJ) relaxations of a cation, with its vibrations, and its single points in four functionals and with spin–orbit coupling, in PySCF, 5 runs (1 to 3 atoms): 7 to 771 s each on 4 vCPUs (AMD EPYC).", "ωB97X-D3(BJ) relaxations of an anion, with its vibrations, and its single points in four functionals and with spin–orbit coupling, in PySCF, 5 runs (1 to 3 atoms): 10 to 824 s each on 4 vCPUs (AMD EPYC).", "CCSD(T) in a quadruple-zeta basis, in PySCF, 6 runs (1 atoms): 5 to 16 s each on 4 vCPUs (AMD EPYC)."]}